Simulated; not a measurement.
{"formula": "Mo2RhIr", "space_group": "Pmm2", "property": "Mössbauer parameters", "of": {"nucleus": "193Ir"}, "method": {"name": "r²SCAN", "program": "dft", "known_error": "These runs use's own PAW data, which differ from the ground state's."}, "notes": ["Spin–orbit coupling is left out, which can move the gradients at and beside Ir. In our tests it moved some heavy elements' by next to nothing, and Bi's in Bi₂Se₃ by over half."], "values": {"sites": {"Ir": {"isomer_shift_mm_per_s": 1.26, "quadrupole_splitting_mm_per_s": -0.59, "Vzz_1e21_V_per_m2": -3.56, "asymmetry": 0.66, "Vzz_axis": "along b"}}}, "structure": {"cell": {"a": 2.748, "b": 4.421, "c": 4.81}, "sites": [["Mo", "1a", 0, 0, 0], ["Mo", "1b", 0, 0.5, 0.3425], ["Rh", "1c", 0.5, 0, 0.4944], ["Ir", "1d", 0.5, 0.5, 0.8442]], "relaxed_in": "r²SCAN", "starting_structure": "a calculated one from the Open Quantum Materials Database"}, "ground_state": {"method": "r²SCAN", "program": "dft", "energy_above_hull_meV_per_atom": 0, "magnetic_order": "none"}, "notes_on_the_results": {"notes": ["The parameters are for atoms at rest. Velocities are for the γ ray of 73 keV. The splitting has the sign of eQVzz, for the ground level's tabulated quadrupole moment Q of +751 mb (Stone, IAEA, INDC(NDS)-0833, 2021).", "By Löwdin's projections in the DFT code, Ir's d orbitals hold 7.84 electrons, and dxy + dx²−y² − (dxz + dyz)/2 − dz² is 0.00, with z along the axis of Vzz. These counts move charge from anions to cations, so they compare only between sites with like neighbours, and to about 0.03 electron. A positive imbalance makes Vzz more positive, but uneven p orbitals, which aren't counted, often outweigh it.", "The isomer shift is against Ir metal, from the density at the nucleus by a straight line that is fitted to the measured shifts of 7 sites. So few sites make the known error itself unsure, and five of them are complex ions, which we calculated in salts of our own choice."]}, "run_times": {"this_property": ["r²SCAN single point with electric field gradients (4 atoms, 16,704 k-points): 1.9 min on 16 vCPUs (Intel Xeon).", "r²SCAN single point with electric field gradients on a coarser k-mesh as a check (4 atoms, 6,552 k-points): 67 s on 4 vCPUs (Intel Xeon).", "r²SCAN single point (4 atoms, 3,520 k-points): 49 s on 4 vCPUs (AMD EPYC).", "Together these used 38 vCPU-minutes."]}}